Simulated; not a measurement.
{"what": "Modifying a surface, as before an etch: added H, on bare Ru(0001)", "coverage": "18 H atoms in the cell, which is 23.8 per nm², or 3/2 for each (1×1) cell of the unreconstructed face", "series": "The coverage changes, through 1, 3, 4, 6, 9, 12 and 18 in the cell.", "method": "Plane-wave PAW DFT in our DFT code, with a smooth cutoff centred on 570 eV, a shifted 4×4 mesh, a dipole correction, and Gaussian smearing of 0.2 eV, extrapolated to zero. Slabs and gases were relaxed in r²SCAN+rVV10. RPBE and rev-vdW-DF2 are single points on the r²SCAN+rVV10 structures and lattice, and of those only rev-vdW-DF2 has dispersion. The cell keeps the untreated lattice, so a modified layer can be strained. Energies have no zero-point, thermal or spin–orbit terms, and none is a barrier. Each slab's energy had a search for lower electronic states, spin-polarised ones included. Each gas is the lowest of a few shapes, in each functional's own lowest spin, which needn't be the measured ground state.", "starting_surface": "Ru₆₀, over 75.6 Å². The slab was cut from the bulk crystal, with 5 atomic layers. The lowest 2 are held at the bulk's places.", "search": "Basin hopping with short anneals, on the learned potentials PET-MAD-XS and PET-MAD-S (1.6), which have no spin, tried 28,668 structures, with the added atoms on the surface, in its bonds and beneath it. The lowest structures with other added elements were also tried here, first on a learned potential. The surface's own atoms could move, but none was added or lost. A structure didn't count if a molecule had come off (but for a hydride that hydrogen bonds hold), if two like added atoms had bonded, if one lay among the held atoms, or if it stood over 6 Å above the starting top. DFT calculated 16 of them and relaxed 13, with PET-MAD-S choosing the optimiser's steps. DFT ranked them without spin, apart from the few that had a search for lower states. The lowest in this cell needn't be the real surface's form, nor one that it can reach.", "known_errors": "This kind's check against measurements passed for structures, and missed for energies and levels. In r²SCAN+rVV10, 25 bond lengths of adatoms on metals, Si and Ge were off by a mean 1.3% (0.03 Å), and the commonest site was right in all 30 layers, though for I on Ni(100) the lowest structure was a rebuilt one, and not the measured overlayer. It overbound H, O, Cl and I on metals by a mean 12% of the bond to the free atom (0.41 eV in 14 cases, against a mark of 8%), and by 28% in the four with a halogen. On those 14, rev-vdW-DF2 erred by 12% and RPBE by 5%. They take the lowest calculated coverage, which can be below the measured one. In r²SCAN+rVV10, eight changes of a work function, ionisation energy or electron affinity were off by a mean 38% (0.51 eV, against a mark of 25%), and 11 of 12 measured signs were right. The largest error was 87% (2.6 eV), for O on diamond, where the search found a rebuilt layer that the real surface needn't have. Against nine measured enthalpies of reactions among main-group gases, the bare electronic energies were off by a mean 2% (0.16 eV) in r²SCAN+rVV10, 8% in RPBE, 5% in rev-vdW-DF2 and 2% in HSE06. Against four of tungsten's fluorides, which also lack spin–orbit coupling, r²SCAN+rVV10 overbound by a mean 7% (0.9 eV). Removal energies haven't been checked against measurements, and aren't etch rates. They can jump by several eV between coverages, with how well the hole heals. Of about 1,600 whose remaining atoms another calculation also reached, a fifth were over 10% lower with the rest in its lowest known form. RPBE's removal energies can be far below the others'. In one test each on Si, TiN and HfO₂, relaxing the slabs in RPBE at its own volume raised them by 1, 5 and 19% (up to 0.65 eV), which closed under a fifth of that difference. A second search, twice as hard and from another seed, ended over 0.05 eV a cell above or below the first in 3 of 78 plain overlayers, and in 33 of 76 rebuilt layers. Those 33 differed by a median 3% of the mean reaction energy (0.04 eV), and four by over 10%. On the same structures and one k-point, VASP differed from our DFT code by a mean 0.7% in both 173 reaction energies (0.01 eV) and 100 removal energies (0.03 eV). Lower structures can still have been missed. A rebuilt layer's shift of levels depends on the structure that its search ended in, which all the methods share. In 76 such layers a second search moved it by a mean 22% (0.24 eV) in r²SCAN+rVV10, and by up to 2 eV, with a change of sign. It moved 78 plain overlayers' shifts by a mean 4%, and seven of those by 0.05 to 0.5 eV. We relaxed two coverages of N on this face again in r²SCAN+rVV10, on a slab with two more free layers. That raised their mean energies from N₂ by 7 and 18% (0.10 and 0.03 eV), and moved their changes of the work function by under 10%.", "lowest_structure_in_r²SCAN+rVV10": "Back bonds broken in the cell: 0. Added atoms that lie beneath a neighbour: 2. A structure with no broken back bond, and no added atom beneath a neighbour, is within 0.01 eV for each added atom, which is too near to rank.", "reaction_energies_eV (negative is downhill)": [{"reaction": "1/2 H₂(g) → H(surface)", "mean_from_the_starting_surface": {"r²SCAN+rVV10": -0.35, "RPBE": -0.11, "rev-vdW-DF2": -0.25}, "methods_on_its_sign": "they agree", "mean_from_12_to_18_in_the_cell": {"r²SCAN+rVV10": 0.29, "RPBE": 0.48, "rev-vdW-DF2": 0.35}}, {"reaction": "H(g) → H(surface)", "mean_from_the_starting_surface": {"r²SCAN+rVV10": -2.68, "RPBE": -2.4, "rev-vdW-DF2": -2.68}, "methods_on_its_sign": "they agree"}], "taking_off_an_atom": {"about": "The energy to take one atom of the surface into the gas, alone or with ligands from within 5 Å. PET-MAD-S ranked up to 12 unlike atoms that have enough within that reach, mostly with only their own and the nearest others, and DFT relaxed what the easiest of those left behind. That had no further search, so each value is an upper bound on its reaction's energy in this cell. A lone atom was taken from a modified site. Bonds and moves are net changes, since a like atom can drop into the hole. Only these products were tried.", "from_this_surface": [{"leaves_as": "RuH(g)", "its_unpaired_electrons_in_r²SCAN+rVV10": 3, "energy_eV": {"r²SCAN+rVV10": 5.54, "RPBE": 4.58, "rev-vdW-DF2": 5.86}, "methods_on_the_sign": "they agree", "bonds_cut": {"Ru–H": 6, "Ru–Ru": 9}, "net_bonds_gained_by_the_rest": {"Ru–H": -1}, "its_ligands": "It had 1 of its 1 ligand already.", "atoms_tried": 12, "largest_move_of_the_rest_Å": 1.58}], "from_the_starting_surface": [{"leaves_as": "Ru(g)", "its_unpaired_electrons_in_r²SCAN+rVV10": 4, "energy_eV": {"r²SCAN+rVV10": 8.33, "RPBE": 7.4, "rev-vdW-DF2": 8.71}, "methods_on_the_sign": "they agree", "bonds_cut": {"Ru–Ru": 9}, "atoms_tried": 1, "largest_move_of_the_rest_Å": 0.05}]}, "the_modified_layer": {"about": "All in r²SCAN+rVV10, as means over each group. For the surface's own atoms, two numbers are the values before and after the modification. Bonds are judged by distance. A back bond joins two of the starting surface's atoms, other than H and terminal groups, and counts as broken once it's 25% longer or another atom has gone into it. ICOHP (more negative for a stronger covalent bond, and not a bond energy) and the bond order ICOBI come from our DFT code's own, still provisional projection, and compare only between bonds of the same elements. Bader's charges are left out where their basins are in doubt. Löwdin's depend on the projection, and show only trends.", "added_atoms": [{"atoms": "10 H, bonded to 3 Ru, in an fcc hollow", "height_over_those_Å": 1.03, "Bader_charge_e": -0.22, "Löwdin_charge_e": -0.15, "H–Ru": {"length_Å": 1.865, "range_Å": [1.75, 2.02], "ICOHP_eV": -1.61, "ICOBI": 0.23}}, {"atoms": "4 H, bonded to 2 Ru", "height_over_those_Å": 1.03, "Bader_charge_e": -0.11, "Löwdin_charge_e": -0.07, "H–Ru": {"length_Å": 1.764, "range_Å": [1.7, 1.83], "ICOHP_eV": -2.03, "ICOBI": 0.3}}, {"atoms": "2 H, bonded to 6 Ru, with at least one of those over 0.6 Å above it", "height_over_those_Å": 0.08, "Bader_charge_e": -0.21, "Löwdin_charge_e": -0.13, "H–Ru": {"length_Å": 1.963, "range_Å": [1.9, 2.08], "ICOHP_eV": -1.11, "ICOBI": 0.13}}, {"atoms": "2 H, bonded to 1 Ru", "height_over_those_Å": 1.59, "Bader_charge_e": -0.06, "Löwdin_charge_e": -0.01, "H–Ru": {"length_Å": 1.591, "ICOHP_eV": -3.14, "ICOBI": 0.61}}], "lowest_and_highest_added_atom_over_the_starting_top_Å": [-0.9, 2.04], "mean_distance_to_the_nearest_like_added_atom_Å": {"H": 1.96}, "the_surface's_atoms": [{"atoms": "4 Ru, bonded to 1 H of the added atoms", "rise_Å": -0.04, "Bader_charge_e": [0.06, 0.04], "change_of_Löwdin_charge_e": -0.01, "back_bonds_an_atom": {"before": 12.0, "kept": 12.0}, "kept_back_bonds": {"to": "Ru", "length_Å": [2.654, 2.689], "ICOHP_eV": [-1.48, -1.37], "ICOBI": [0.302, 0.28]}}, {"atoms": "1 Ru, bonded to 2 H of the added atoms", "rise_Å": -0.04, "Bader_charge_e": [0.06, 0.04], "change_of_Löwdin_charge_e": 0.0, "back_bonds_an_atom": {"before": 12.0, "kept": 12.0}, "kept_back_bonds": {"to": "Ru", "length_Å": [2.654, 2.716], "ICOHP_eV": [-1.48, -1.29], "ICOBI": [0.302, 0.266]}}, {"atoms": "8 Ru, bonded to 3 H of the added atoms", "rise_Å": 0.03, "Bader_charge_e": [-0.06, 0.21], "change_of_Löwdin_charge_e": 0.16, "back_bonds_an_atom": {"before": 9.0, "kept": 9.0}, "kept_back_bonds": {"to": "Ru", "length_Å": [2.656, 2.66], "ICOHP_eV": [-1.57, -1.4], "ICOBI": [0.358, 0.303]}}, {"atoms": "2 Ru, bonded to 5 H of the added atoms", "rise_Å": 0.19, "Bader_charge_e": [-0.06, 0.24], "change_of_Löwdin_charge_e": 0.15, "back_bonds_an_atom": {"before": 9.0, "kept": 9.0}, "kept_back_bonds": {"to": "Ru", "length_Å": [2.656, 2.732], "ICOHP_eV": [-1.57, -1.12], "ICOBI": [0.358, 0.238]}}, {"atoms": "2 Ru, bonded to 6 H of the added atoms", "rise_Å": 0.33, "Bader_charge_e": [-0.06, 0.26], "change_of_Löwdin_charge_e": 0.14, "back_bonds_an_atom": {"before": 9.0, "kept": 9.0}, "kept_back_bonds": {"to": "Ru", "length_Å": [2.656, 2.797], "ICOHP_eV": [-1.57, -0.9], "ICOBI": [0.358, 0.195]}}], "broken_back_bonds_in_the_cell": 0}, "levels_eV": {"work_function_before_and_after": {"r²SCAN+rVV10": [5.08, 4.76], "RPBE": [4.8, 4.54], "rev-vdW-DF2": [5.23, 4.86]}, "its_change": {"r²SCAN+rVV10": -0.32, "RPBE": -0.26, "rev-vdW-DF2": -0.37}}, "other_structures": {"others_that_r²SCAN+rVV10_relaxed_to_within_0.01_to_0.2_eV_a_cell": 7, "some_with_other_sites_or_bonds (which needn't be the next lowest)": [{"r²SCAN+rVV10_energy_above_this_one_eV_a_cell": 0.09, "added_atoms": "9 H bonded to 3 Ru, in an hcp hollow; 3 H bonded to 1 Ru; 3 H bonded to 2 Ru; 3 H bonded to 3 Ru, in an fcc hollow. Broken bonds of the surface's own: 0."}]}, "structure": {"about": "Relaxed in r²SCAN+rVV10, in Cartesian Å, and without its 36 deepest atoms.", "cell": [[9.343, 0.0, 0.0], [-4.671, 8.091, 0.0], [0.0, 0.0, 28.0]], "added": ["H 5.34 4.03 12.49", "H 2.98 8.06 12.28", "H 7.58 1.37 11.79", "H -2.88 5.09 11.74", "H -1.20 4.02 11.70", "H 6.48 2.86 11.69", "H 4.50 5.38 11.59", "H 4.50 2.68 11.58", "H -2.21 6.82 11.57", "H 0.03 5.53 11.56", "H -4.66 8.07 11.55", "H 0.04 2.59 11.55", "H -0.01 8.08 11.55", "H 2.34 1.33 11.55", "H 2.33 6.71 11.55", "H 2.32 4.04 11.54", "H 6.95 4.04 9.63", "H 7.06 1.34 9.55"], "others": ["Ru 5.40 4.05 10.91", "Ru 3.12 8.07 10.69", "Ru -1.50 2.70 10.65", "Ru -1.54 5.43 10.59", "Ru 5.37 1.31 10.50", "Ru -3.89 6.77 10.48", "Ru 0.81 4.06 10.47", "Ru 3.07 2.68 10.47", "Ru 3.07 5.38 10.47", "Ru 0.78 6.73 10.46", "Ru 3.11 0.01 10.46", "Ru 0.83 1.32 10.46", "Ru 3.91 6.73 8.40", "Ru 3.91 1.36 8.39", "Ru -3.12 8.08 8.39", "Ru 3.90 4.05 8.39", "Ru 1.54 2.70 8.39", "Ru 1.55 5.40 8.38", "Ru -0.78 6.74 8.38", "Ru 6.21 5.40 8.37", "Ru 6.21 2.70 8.36", "Ru 1.55 8.09 8.36", "Ru -0.75 1.34 8.35", "Ru -0.77 4.05 8.35"]}, "run_times": ["r²SCAN+rVV10 relaxation of the starting surface in our DFT code, with other functionals' single points (60 atoms): 1,466 s on 16 vCPUs (AMD EPYC).", "r²SCAN+rVV10 relaxations of a gas in our DFT code, with other functionals' single points, 4 runs (1 to 2 atoms): 29 to 1,063 s each on 8 vCPUs (AMD EPYC).", "relaxations with the treatment undone, on the learned potential PET-MAD-S (1.6): 22 s on 32 vCPUs (Intel Xeon).", "r²SCAN+rVV10 relaxations of the surfaces that products leave behind, in our DFT code, with other functionals' single points, 3 runs (59 to 76 atoms): 719 to 3,398 s each on 32 vCPUs (AMD EPYC, AMD EPYC 9755, Intel Xeon).", "basin hopping on the learned potentials PET-MAD-XS and PET-MAD-S (1.6), 2 runs (78 atoms): 2,692 to 3,642 s each on 16 vCPUs (AMD EPYC).", "r²SCAN+rVV10 relaxations of a coverage's candidates in our DFT code, with other functionals' single points (78 atoms): 6,974 s on 32 vCPUs (AMD EPYC).", "relaxations with a learned potential, and not DFT (78 atoms): 2 s on one shared H100."]}